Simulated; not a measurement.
{"material": "amorphous Al₀.₈Hf₀.₂O₁.₆ on monolayer MoSe₂", "family": "amorphous insulators on monolayer channels", "design": {"channel": "MoSe2", "host": "Al", "guest": "Hf", "share": 0.2, "nitrogen": 0}, "what": "one periodic stack of amorphous Al₀.₈Hf₀.₂O₁.₆ and monolayer MoSe₂, with two interfaces", "formula": "Al44Hf11Mo12H8O92Se24", "method": "A stack is periodic, with one perfect trigonal prismatic sheet of 12 formula units between the two faces of a film of the insulator. The film was melted and quenched alone by the learned potential PET-MAD, with every mass set to 25 u, and four hydrogens on each face, which extra anions balance (two H₂O in an oxide). Restraints kept it within 21 Å, the anions apart, and each hydrogen on an anion near its face. That potential, with D3's dispersion, laid the sheet on the film and set the stack's height. Then r²SCAN+rVV10 relaxed its atoms for up to about eight steps at Γ, and r²SCAN at one other k-point lined up the sheet and the film's middle by the potentials at their atoms. The insulator's edges are medians over 6 cells of the glass alone, which PET-MAD quenched and r²SCAN relaxed. They are from PBE0 with 1/ε∞ of exact exchange, in one snapshot of PET-MAD's zero-point and 300 K vibrations. The sheet is cut from the 2H crystal, as r²SCAN+rVV10 relaxes that. Its edges are the free sheet's in HSE06, each moved as spin–orbit coupling moves r²SCAN's. The code is our DFT code, but for the crystal, the spin–orbit shifts and the glass's ε∞, which are VASP's.", "check_against_measurements": {"summary": "This method failed its check, against 20 barriers for holes by photoemission on MoS₂ and WS₂ of one or more layers. A change of insulator was 1.31 eV off (root mean square), where 0.5 was allowed and predicting no change gives 1.28. The values were 1.0 eV off, and the worst, one each of TiO₂ and ZnO, 2.5 eV. Three changes of channel on silica were 0.95 eV off, against 0.57. Six conduction edges by internal photoemission were from 0.4 eV too low to 1.4 eV too high. These figures are from before hydrogen was tethered to the anions in the melt. The channel's gap, which the barrier for electrons subtracts, is unchecked, as are the density, the permittivity and the bonds.", "properties": {}}, "caveats": ["The barriers rest on the dipoles of the film's faces, which the potential and the assumed amount of hydrogen set, and the standard errors leave that out. The potential feels no long-range field, and nothing keeps a film unpolarised. So a stack's barriers are for the film's middle, between faces whose own can differ by 2 eV. An insulator that is grown on a sheet may meet it quite differently, and its screening of the sheet's gap isn't included.", "A stack has a gap if r²SCAN gives it over 0.3 eV at its one k-point. The others are averaged in, and the mean is unsound if they are the majority.", "By our own rule, a cell is partly crystallised if its cations' strongest Bragg peak is over half a perfect crystal's. Glassy ones have 0.15 to 0.4 of it, and some lie between.", "The hybrid's gaps of these glasses can miss those of real films by about 2 eV either way. Silica's is 9.9 eV against a measured 8.9 (Afanas'ev and Stesmans, 2000).", "The quick quench leaves defects in some films, such as molecules of water, or silicon with under four anions."], "this_stack": {"electron_barrier_ev": 2.296, "hole_barrier_ev": 2.989, "r2scan_gap_at_one_k_point_ev": 1.985}, "mean_of_all_stacks": {"electron_barrier_ev": 2.006, "hole_barrier_ev": 3.273, "percent_with_a_gap": 100.0}, "partly_crystallised": false, "strongest_bragg_peak_of_the_cations": 0.212, "closest_pair_across_without_hydrogen": {"atoms": "Se–O", "angstrom": 2.92}, "hydrogens_on_no_anion": 0, "oxygens_with_two_or_more_hydrogens": 0, "quench_ps": 14.4, "structure_from_learned_potential": {"lattice_angstrom": [[11.46, 0.0, 0.0], [-5.73, 9.924, 0.0], [0.0, 0.0, 25.815]], "sites_fractional": [["Mo", 0.1722, 0.6996, 0.064], ["Se", 0.8386, 0.3643, 0.0], ["Se", 0.8394, 0.3642, 0.1288], ["Mo", 0.3401, 0.0325, 0.0639], ["Se", 0.0052, 0.6974, 0.9999], ["Se", 0.0058, 0.6987, 0.1282], ["Mo", 0.1732, 0.1997, 0.0625], ["Se", 0.8385, 0.8627, 0.9998], ["Se", 0.8398, 0.8645, 0.1285], ["Mo", 0.3403, 0.5312, 0.0636], ["Se", 0.0041, 0.1976, 0.9992], ["Se", 0.0047, 0.1957, 0.1266], ["Mo", 0.5053, 0.8634, 0.0641], ["Se", 0.1713, 0.5313, 0.0007], ["Se", 0.1733, 0.5331, 0.1267], ["Mo", 0.5065, 0.365, 0.0642], ["Se", 0.1726, 0.0313, 0.9994], ["Se", 0.1734, 0.035, 0.1263], ["Mo", 0.6725, 0.6969, 0.0645], ["Se", 0.3412, 0.3659, 0.999], ["Se", 0.3383, 0.3639, 0.1276], ["Mo", 0.8379, 0.0293, 0.0637], ["Se", 0.5066, 0.6973, 0.9998], ["Se", 0.5054, 0.6971, 0.1282], ["Mo", 0.6728, 0.1979, 0.0645], ["Se", 0.3391, 0.8644, 0.9999], ["Se", 0.339, 0.8655, 0.128], ["Mo", 0.8391, 0.5309, 0.0645], ["Se", 0.508, 0.1996, 0.0004], ["Se", 0.5062, 0.1982, 0.1282], ["Mo", 0.006, 0.8646, 0.064], ["Se", 0.6731, 0.5312, 0.0003], ["Se", 0.6726, 0.5307, 0.1287], ["Mo", 0.0044, 0.3638, 0.064], ["Se", 0.6716, 0.0305, 0.9999], ["Se", 0.6716, 0.0296, 0.1281], ["Al", 0.486, 0.502, 0.617], ["O", 0.399, 0.9776, 0.7493], ["Al", 0.2749, 0.0754, 0.4984], ["O", 0.5068, 0.032, 0.238], ["O", 0.7383, 0.774, 0.7777], ["Al", 0.8526, 0.9482, 0.7711], ["O", 0.9571, 0.2909, 0.7368], ["O", 0.8239, 0.8667, 0.2944], ["O", 0.6291, 0.6187, 0.2743], ["O", 0.3671, 0.0544, 0.8945], ["O", 0.302, 0.0885, 0.5649], ["Al", 0.7528, 0.5702, 0.3021], ["O", 0.5451, 0.5047, 0.4359], ["Al", 0.1784, 0.178, 0.7776], ["O", 0.9248, 0.6865, 0.2869], ["O", 0.2775, 0.5247, 0.8874], ["O", 0.8731, 0.1012, 0.4825], ["Al", 0.6773, 0.9654, 0.6972], ["O", 0.4436, 0.9003, 0.409], ["O", 0.5862, 0.9482, 0.3239], ["Al", 0.933, 0.3881, 0.6851], ["O", 0.3151, 0.7168, 0.5067], ["Hf", 0.5068, 0.3474, 0.7878], ["O", 0.4353, 0.0379, 0.6571], ["Hf", 0.3251, 0.9811, 0.2666], ["Al", 0.1841, 0.3027, 0.4905], ["O", 0.1481, 0.2137, 0.7125], ["Al", 0.6475, 0.4214, 0.5677], ["O", 0.8559, 0.2755, 0.8291], ["O", 0.204, 0.8902, 0.4788], ["Al", 0.8775, 0.2433, 0.3509], ["O", 0.2292, 0.1864, 0.4734], ["Al", 0.1999, 0.5916, 0.6519], ["O", 0.8357, 0.082, 0.3727], ["O", 0.8132, 0.1173, 0.2448], ["O", 0.0383, 0.5765, 0.4762], ["O", 0.826, 0.4873, 0.5717], ["O", 0.0786, 0.3497, 0.4595], ["O", 0.8561, 0.4717, 0.7307], ["Al", 0.7808, 0.3017, 0.5794], ["O", 0.5336, 0.706, 0.3535], ["O", 0.0308, 0.0091, 0.7715], ["Al", 0.985, 0.1934, 0.254], ["O", 0.7772, 0.1401, 0.5794], ["Hf", 0.849, 0.4498, 0.8096], ["O", 0.0584, 0.0939, 0.2499], ["O", 0.599, 0.9068, 0.5074], ["Hf", 0.5678, 0.0983, 0.3749], ["O", 0.46, 0.6472, 0.5886], ["O", 0.1872, 0.5169, 0.5896], ["Hf", 0.7549, 0.8879, 0.4914], ["Al", 0.2784, 0.3816, 0.6947], ["Hf", 0.0132, 0.9059, 0.2643], ["O", 0.6676, 0.0944, 0.7332], ["O", 0.6229, 0.4631, 0.637], ["O", 0.6183, 0.9122, 0.6332], ["O", 0.0866, 0.2404, 0.5517], ["Hf", 0.5304, 0.6267, 0.752], ["O", 0.8092, 0.0348, 0.8113], ["O", 0.7762, 0.8225, 0.4169], ["O", 0.719, 0.2038, 0.3232], ["Al", 0.911, 0.122, 0.5497], ["O", 0.725, 0.5728, 0.3706], ["Al", 0.4898, 0.7431, 0.6492], ["O", 0.4795, 0.4795, 0.8309], ["O", 0.5991, 0.2461, 0.5765], ["Al", 0.3113, 0.8766, 0.693], ["Al", 0.0835, 0.4916, 0.4287], ["O", 0.0722, 0.5668, 0.2911], ["O", 0.4528, 0.3998, 0.3323], ["O", 0.0668, 0.5036, 0.8085], ["Hf", 0.3738, 0.7425, 0.356], ["O", 0.3035, 0.7808, 0.8395], ["Al", 0.1487, 0.4627, 0.2886], ["O", 0.2289, 0.5892, 0.391], ["Al", 0.322, 0.5997, 0.5447], ["Al", 0.4883, 0.283, 0.2944], ["Al", 0.4413, 0.0966, 0.5915], ["Hf", 0.4001, 0.9026, 0.4873], ["Al", 0.8013, 0.6632, 0.7776], ["O", 0.8498, 0.0134, 0.706], ["O", 0.5663, 0.0632, 0.8357], ["O", 0.1938, 0.7096, 0.7371], ["O", 0.3591, 0.19, 0.2475], ["Al", 0.0589, 0.7346, 0.452], ["Al", 0.6006, 0.2515, 0.4648], ["O", 0.1528, 0.8843, 0.8058], ["Hf", 0.7309, 0.8934, 0.3514], ["Al", 0.3204, 0.4656, 0.8341], ["O", 0.1377, 0.9193, 0.3174], ["Al", 0.041, 0.6797, 0.7058], ["O", 0.5028, 0.6011, 0.675], ["O", 0.8581, 0.3344, 0.5139], ["O", 0.5161, 0.4532, 0.5549], ["Al", 0.9846, 0.1815, 0.6965], ["O", 0.3947, 0.4076, 0.7411], ["O", 0.0221, 0.3013, 0.3121], ["O", 0.9361, 0.7374, 0.7337], ["O", 0.7788, 0.3261, 0.6518], ["Al", 0.8679, 0.503, 0.5033], ["O", 0.472, 0.9766, 0.5613], ["Al", 0.4752, 0.5609, 0.313], ["Al", 0.2273, 0.645, 0.7925], ["O", 0.3281, 0.4737, 0.5056], ["O", 0.8416, 0.9485, 0.5594], ["Al", 0.6959, 0.412, 0.6863], ["Al", 0.7226, 0.118, 0.8031], ["O", 0.6559, 0.5306, 0.7478], ["Al", 0.7343, 0.6507, 0.4361], ["O", 0.6863, 0.1655, 0.4416], ["Al", 0.1504, 0.3509, 0.6032], ["O", 0.5562, 0.8069, 0.721], ["O", 0.4401, 0.1081, 0.4756], ["O", 0.1506, 0.8676, 0.6901], ["O", 0.5724, 0.2807, 0.3992], ["O", 0.3382, 0.7574, 0.6537], ["O", 0.0345, 0.5613, 0.6608], ["Al", 0.0822, 0.8941, 0.7491], ["O", 0.9206, 0.3612, 0.4014], ["Al", 0.8749, 0.2476, 0.4589], ["O", 0.8621, 0.6173, 0.83], ["O", 0.1635, 0.909, 0.2202], ["Al", 0.6266, 0.9819, 0.5709], ["O", 0.3236, 0.5574, 0.2966], ["O", 0.2791, 0.8054, 0.3068], ["O", 0.6558, 0.3388, 0.8225], ["Hf", 0.3376, 0.9794, 0.8245], ["O", 0.108, 0.3656, 0.2285], ["Al", 0.5275, 0.1123, 0.7137], ["Al", 0.089, 0.7349, 0.3226], ["O", 0.5631, 0.2761, 0.7212], ["O", 0.0009, 0.2818, 0.6425], ["Al", 0.0194, 0.3321, 0.8015], ["O", 0.657, 0.6855, 0.4978], ["Al", 0.5671, 0.4239, 0.3843], ["O", 0.2101, 0.4849, 0.696], ["O", 0.6799, 0.41, 0.4937], ["O", 0.8804, 0.6639, 0.4695], ["O", 0.0705, 0.7094, 0.3875], ["O", 0.3551, 0.5991, 0.7892], ["Al", 0.658, 0.0761, 0.2708], ["O", 0.323, 0.1683, 0.7956], ["O", 0.1613, 0.3064, 0.813], ["O", 0.6567, 0.4005, 0.2847], ["Al", 0.5044, 0.5273, 0.498], ["O", 0.3068, 0.3719, 0.6282], ["O", 0.4424, 0.1222, 0.3254], ["H", 0.9845, 0.5247, 0.275], ["H", 0.6838, 0.7175, 0.2707], ["H", 0.2746, 0.1899, 0.2443], ["H", 0.1576, 0.3922, 0.1965], ["H", 0.3425, 0.758, 0.8681], ["H", 0.2254, 0.4739, 0.9167], ["H", 0.5787, 0.1084, 0.8686], ["H", 0.3153, 0.0649, 0.9214]]}, "structure_after_r2scan": {"lattice_angstrom": [[11.46, 0.0, 0.0], [-5.73, 9.924, 0.0], [0.0, 0.0, 25.815]], "sites_fractional": [["Mo", 0.1658, 0.724, 0.0642], ["Se", 0.8327, 0.3896, 0.9992], ["Se", 0.833, 0.389, 0.1285], ["Mo", 0.3337, 0.0566, 0.0639], ["Se", 0.9994, 0.723, 0.9994], ["Se", 0.999, 0.7233, 0.1286], ["Mo", 0.166, 0.223, 0.0628], ["Se", 0.8323, 0.8877, 0.9993], ["Se", 0.8333, 0.8896, 0.1286], ["Mo", 0.3332, 0.5568, 0.0638], ["Se", 0.9985, 0.2227, 0.9987], ["Se", 0.9973, 0.2197, 0.1268], ["Mo", 0.4995, 0.889, 0.0637], ["Se", 0.1656, 0.557, 0.0001], ["Se", 0.1658, 0.5572, 0.1279], ["Mo", 0.5005, 0.3895, 0.0643], ["Se", 0.1666, 0.056, 0.9992], ["Se", 0.167, 0.0584, 0.1275], ["Mo", 0.6663, 0.7222, 0.0641], ["Se", 0.3345, 0.3903, 0.9994], ["Se", 0.3322, 0.3889, 0.1279], ["Mo", 0.8317, 0.0545, 0.0631], ["Se", 0.4999, 0.7224, 0.9994], ["Se", 0.4995, 0.7228, 0.1285], ["Mo", 0.6666, 0.2224, 0.0638], ["Se", 0.3326, 0.8887, 0.9997], ["Se", 0.3338, 0.8901, 0.1283], ["Mo", 0.8331, 0.5562, 0.0639], ["Se", 0.5009, 0.224, 0.9998], ["Se", 0.5007, 0.2224, 0.1286], ["Mo", 0.9998, 0.8896, 0.0638], ["Se", 0.6663, 0.5557, 0.9996], ["Se", 0.6669, 0.556, 0.1288], ["Mo", 0.9987, 0.389, 0.0637], ["Se", 0.6652, 0.0555, 0.9989], ["Se", 0.6663, 0.0552, 0.1279], ["Al", 0.4866, 0.4958, 0.6162], ["O", 0.3964, 0.9698, 0.7494], ["Al", 0.2808, 0.0718, 0.4956], ["O", 0.5156, 0.0334, 0.2385], ["O", 0.7328, 0.7559, 0.7746], ["Al", 0.8431, 0.9312, 0.7714], ["O", 0.9565, 0.2784, 0.7282], ["O", 0.8343, 0.8716, 0.297], ["O", 0.6407, 0.6231, 0.2759], ["O", 0.3611, 0.0512, 0.8928], ["O", 0.3019, 0.0822, 0.5627], ["Al", 0.764, 0.5737, 0.3033], ["O", 0.5555, 0.5087, 0.436], ["Al", 0.1695, 0.1636, 0.7786], ["O", 0.935, 0.6916, 0.2871], ["O", 0.2665, 0.5151, 0.8846], ["O", 0.8772, 0.1012, 0.489], ["Al", 0.6712, 0.9526, 0.6968], ["O", 0.4508, 0.8963, 0.4094], ["O", 0.5958, 0.9489, 0.3242], ["Al", 0.9096, 0.3851, 0.694], ["O", 0.3156, 0.7117, 0.508], ["Hf", 0.4977, 0.3346, 0.7898], ["O", 0.433, 0.0262, 0.6564], ["Hf", 0.3342, 0.9846, 0.2664], ["Al", 0.1915, 0.2973, 0.4838], ["O", 0.1445, 0.1964, 0.7131], ["Al", 0.6484, 0.4171, 0.5675], ["O", 0.8518, 0.2585, 0.8224], ["O", 0.209, 0.8861, 0.4781], ["Al", 0.8829, 0.2464, 0.3521], ["O", 0.2432, 0.1854, 0.467], ["Al", 0.1903, 0.5679, 0.6499], ["O", 0.8429, 0.0864, 0.3754], ["O", 0.8231, 0.12, 0.2448], ["O", 0.0427, 0.5729, 0.4763], ["O", 0.8266, 0.4818, 0.5729], ["O", 0.0836, 0.3453, 0.4555], ["O", 0.8337, 0.4468, 0.7389], ["Al", 0.779, 0.2965, 0.58], ["O", 0.5434, 0.7083, 0.355], ["O", 0.0219, 0.9947, 0.773], ["Al", 0.9949, 0.1981, 0.2554], ["O", 0.7738, 0.1366, 0.5819], ["Hf", 0.8397, 0.4364, 0.817], ["O", 0.0701, 0.1, 0.2523], ["O", 0.6038, 0.903, 0.5081], ["Hf", 0.5744, 0.096, 0.3751], ["O", 0.4521, 0.6341, 0.5884], ["O", 0.1811, 0.4926, 0.5884], ["Hf", 0.7659, 0.8919, 0.4948], ["Al", 0.2752, 0.3626, 0.6938], ["Hf", 0.0238, 0.9112, 0.2663], ["O", 0.6632, 0.0835, 0.7324], ["O", 0.6187, 0.456, 0.6372], ["O", 0.6119, 0.8999, 0.6332], ["O", 0.1019, 0.2324, 0.543], ["Hf", 0.5249, 0.6162, 0.751], ["O", 0.7868, 0.0054, 0.812], ["O", 0.7868, 0.8278, 0.4193], ["O", 0.7249, 0.2032, 0.3234], ["Al", 0.9227, 0.1238, 0.5589], ["O", 0.7368, 0.5771, 0.3718], ["Al", 0.4824, 0.7313, 0.6481], ["O", 0.4733, 0.4704, 0.8307], ["O", 0.5972, 0.2414, 0.5774], ["Al", 0.3125, 0.8668, 0.6928], ["Al", 0.086, 0.489, 0.4275], ["O", 0.0823, 0.5713, 0.2907], ["O", 0.4632, 0.403, 0.3336], ["O", 0.06, 0.4924, 0.8053], ["Hf", 0.3811, 0.7413, 0.3558], ["O", 0.2981, 0.7689, 0.8408], ["Al", 0.1588, 0.4669, 0.2902], ["O", 0.2319, 0.5872, 0.3894], ["Al", 0.3161, 0.5875, 0.5432], ["Al", 0.4974, 0.2849, 0.2958], ["Al", 0.4401, 0.0896, 0.5903], ["Hf", 0.405, 0.8975, 0.4874], ["Al", 0.7973, 0.6463, 0.7743], ["O", 0.8427, 0.9979, 0.7069], ["O", 0.5604, 0.0548, 0.8352], ["O", 0.1978, 0.7059, 0.7377], ["O", 0.3682, 0.1934, 0.2488], ["Al", 0.0634, 0.7312, 0.4523], ["Al", 0.6061, 0.2486, 0.4645], ["O", 0.149, 0.8734, 0.8052], ["Hf", 0.7406, 0.8971, 0.3537], ["Al", 0.3133, 0.4547, 0.8329], ["O", 0.1496, 0.9236, 0.3182], ["Al", 0.0525, 0.6828, 0.7042], ["O", 0.5015, 0.5935, 0.6745], ["O", 0.8632, 0.332, 0.5154], ["O", 0.5198, 0.4521, 0.5539], ["Al", 0.9821, 0.1597, 0.6909], ["O", 0.3917, 0.3975, 0.741], ["O", 0.0275, 0.3066, 0.3129], ["O", 0.9369, 0.7236, 0.7325], ["O", 0.7702, 0.3208, 0.6542], ["Al", 0.8723, 0.4995, 0.5042], ["O", 0.474, 0.971, 0.5615], ["Al", 0.4866, 0.5641, 0.3142], ["Al", 0.2229, 0.6355, 0.793], ["O", 0.3328, 0.4704, 0.5026], ["O", 0.8431, 0.946, 0.5645], ["Al", 0.6792, 0.4044, 0.6899], ["Al", 0.7132, 0.0996, 0.802], ["O", 0.6497, 0.5142, 0.7451], ["Al", 0.7428, 0.6551, 0.4374], ["O", 0.6922, 0.1629, 0.4418], ["Al", 0.1622, 0.328, 0.5977], ["O", 0.5471, 0.7962, 0.7213], ["O", 0.4471, 0.103, 0.4754], ["O", 0.1531, 0.8636, 0.69], ["O", 0.5799, 0.281, 0.3994], ["O", 0.326, 0.7383, 0.6528], ["O", 0.0282, 0.5464, 0.6658], ["Al", 0.0782, 0.8853, 0.749], ["O", 0.9207, 0.3622, 0.4028], ["Al", 0.8808, 0.2437, 0.4605], ["O", 0.856, 0.609, 0.8293], ["O", 0.1709, 0.9153, 0.2204], ["Al", 0.6294, 0.9773, 0.5713], ["O", 0.3347, 0.5603, 0.2974], ["O", 0.2888, 0.8083, 0.3072], ["O", 0.6463, 0.3292, 0.8274], ["Hf", 0.3327, 0.9663, 0.8248], ["O", 0.1231, 0.3697, 0.2298], ["Al", 0.5239, 0.1028, 0.7129], ["Al", 0.0992, 0.738, 0.3229], ["O", 0.5501, 0.2621, 0.723], ["O", 0.0046, 0.2143, 0.6279], ["Al", 0.0149, 0.3231, 0.7945], ["O", 0.664, 0.6868, 0.4994], ["Al", 0.5796, 0.4272, 0.3851], ["O", 0.2021, 0.4612, 0.6928], ["O", 0.684, 0.4057, 0.4943], ["O", 0.8864, 0.6624, 0.471], ["O", 0.0759, 0.7092, 0.3876], ["O", 0.348, 0.5873, 0.7878], ["Al", 0.6671, 0.0767, 0.271], ["O", 0.3148, 0.1576, 0.7968], ["O", 0.1526, 0.295, 0.8111], ["O", 0.6663, 0.4033, 0.2866], ["Al", 0.5111, 0.5299, 0.4975], ["O", 0.3136, 0.3569, 0.6282], ["O", 0.4503, 0.1224, 0.3258], ["H", 0.9978, 0.5327, 0.2722], ["H", 0.6951, 0.7222, 0.2732], ["H", 0.2828, 0.1921, 0.2459], ["H", 0.1868, 0.3879, 0.2024], ["H", 0.3356, 0.7446, 0.8697], ["H", 0.2165, 0.4702, 0.9151], ["H", 0.5734, 0.1044, 0.867], ["H", 0.3104, 0.0713, 0.9173]]}, "definitions": "The barrier for holes is the channel's valence edge less the insulator's, and that for electrons is the insulator's conduction edge less the channel's. By our own rule, the glass's valence edge passes over one filled level for every 20 anions, which in oxides usually puts it 0.2 to 0.7 eV under the highest, and with nitrogen can put it further. Its conduction edge passes over up to as many empty levels that are spread over fewer than ten atoms.", "run_times": ["r²SCAN and HSE06 on the channel in our DFT code, 2 runs (3 to 12 atoms): 10 to 58 s each on 16 vCPUs (AMD EPYC).", "melt, quench and vibrations of the glass with PET-MAD, 6 runs (117 atoms): 940 to 1,363 s each on 4 vCPUs (Intel Xeon).", "r²SCAN relaxation of the glass in our DFT code, 6 runs (117 atoms): 84 to 136 s each on 16 vCPUs (AMD EPYC).", "levels of the glass in our DFT code, once with HSE06 and twice with dielectric-dependent PBE0, 6 runs (117 atoms): 218 to 411 s each on 16 vCPUs (AMD EPYC).", "melt and quench of the film with PET-MAD, 16 runs (155 atoms): 2,540 to 5,944 s each on 4 vCPUs (AMD EPYC).", "relaxation of the sheet on the film with PET-MAD and D3, 16 runs (191 atoms): 430 to 1,486 s each on 4 vCPUs (AMD EPYC, Intel Xeon).", "r²SCAN+rVV10 relaxation of the stack in our DFT code, 16 runs (191 atoms): 97 to 291 s each on 16 vCPUs (AMD EPYC)."]}